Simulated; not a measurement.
{"formula": "Cu2GeS3", "space_group": "Cc", "property": "the gap and the moments in a hybrid functional", "method": {"name": "a hybrid functional, starting from the crystal as relaxed in r²SCAN", "program": "dft", "settings": {"hybrid": "r2SCANh"}, "run_in": "r²SCANh", "as_run": ["The DFT code calculated the crystal as relaxed in r²SCAN, with no atom moved, in r²SCANh, which has 10% exact exchange at every range, with the rest of exchange and correlation from r²SCAN."], "in_general": "Bands and any moments are made self-consistent in the hybrid from the ground state's magnetic order, with atoms held and without spin–orbit coupling. The less a crystal screens, the more exact exchange it needs. In our tests against 125 nonmagnetic solids' measured gaps, HSE06 was mostly nearer where PBE0 gave under 5 eV, which averaged 0.5 too wide. PBE0 was nearer above. Beyond 6.5 eV both fell short. The DFT code gives the levels and the moments, and our own scripts find the band edges among them."}, "notes": ["The DFT code calculated the crystal as relaxed in r²SCAN, with no atom moved, in r²SCANh, which has 10% exact exchange at every range, with the rest of exchange and correlation from r²SCAN."], "structure": {"cell": {"a": 6.423, "b": 11.211, "c": 6.443, "beta": 109.05}, "sites": [["Cu", "4a", 0, 0.0848, 0], ["Cu", "4a", 0.0043, 0.2521, 0.4993], ["Ge", "4a", 0.02, 0.4126, 0.0186], ["S", "4a", 0.3796, 0.0824, 0.1328], ["S", "4a", 0.3807, 0.2471, 0.6259], ["S", "4a", 0.384, 0.4155, 0.1243]], "relaxed_in": "r²SCAN", "starting_structure": "a calculated one from the Materials Project"}, "values": {"band_gap_by_r²SCANh_in_eV": 1.03}, "notes_on_the_results": {"notes": ["Band gap (r²SCANh): 1.03 eV, direct, at Γ. r²SCAN's own gap is 0.43 eV, and direct."]}, "run_times": {"this_calculation": ["r²SCANh single point (12 atoms, 80 k-points): 21 s on 16 vCPUs (AMD EPYC).", "r²SCANh single point with band energies (12 atoms, 80 k-points, bands at 5 k-points): 95 s on 16 vCPUs (Intel Xeon).", "Together these used 31 vCPU-minutes."]}}